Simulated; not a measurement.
{"formula": "CsMgPO4·6H2O", "space_group": "F-43m", "property": "Raman spectrum", "method": {"name": "harmonic modes at Γ, from force constants, Born charges and Raman tensors by perturbation theory in r²SCAN, with Placzek's formula for a powder's areas at 532 nm and 300 K, off resonance", "program": "The DFT code, with our own scripts for the modes, their symmetries and their areas", "known_error": "In our tests on 40 insulators, half of 110 measured Raman lines were met within 1.4%, and nine in ten within 7%; none of those crystals had an imaginary mode at Γ."}, "notes": ["Strongest means of largest area. Widths aren't calculated, and a narrow line may stand taller.", "Only a few kinds of bond are examined in naming a mode's motion, so it may also stretch others.", "Polar modes are given at their transverse frequencies, with only the Raman area that is scattered within about 15 cm⁻¹ of those. Their longitudinal and oblique waves scatter at other frequencies, and are left out of the lines, the total and the shares.", "The remaining notes are on the crystal's structure and ground state.", "The gap in r²SCAN is typically 20 to 30% too narrow, by our tests."], "caution": "Some of these results are doubtful; see the notes after them.", "structure": {"cell": {"a": 10.019}, "sites": [["Cs", "4a", 0, 0, 0], ["Mg", "4c", 0.25, 0.25, 0.25], ["H", "48h", 0.1922, 0.1922, 0.5117], ["P", "4b", 0.5, 0.5, 0.5], ["O", "16e", 0.5891, 0.5891, 0.5891], ["O", "24g", 0.0439, 0.25, 0.25]], "relaxed_in": "r²SCAN", "starting_structure": "a measured one from the Crystallography Open Database"}, "values": {"lines_allowed_by_symmetry": 21, "strongest_line_cm-1": null, "strongest_line_percent_of_area": null, "strongest_line_efficiency_1e-9_per_cm_per_sr": null, "total_efficiency_1e-9_per_cm_per_sr": null, "lines": [{"frequency_cm-1": 31, "symmetry": "T2", "area_percent_of_strongest": null, "kinetic_energy_and_motion": "Cs 62%, O 28%"}, {"frequency_cm-1": 127, "symmetry": "T2", "area_percent_of_strongest": null, "kinetic_energy_and_motion": "O 82%; shifts H₂O groups"}, {"frequency_cm-1": 218, "symmetry": "T2", "area_percent_of_strongest": null, "kinetic_energy_and_motion": "O 57%, Mg 34%"}, {"frequency_cm-1": 294, "symmetry": "E", "area_percent_of_strongest": null, "kinetic_energy_and_motion": "O 91%; shifts H₂O groups"}, {"frequency_cm-1": 317, "symmetry": "T2", "area_percent_of_strongest": null, "kinetic_energy_and_motion": "O 87%; shifts H₂O groups"}, {"frequency_cm-1": 394, "symmetry": "A1", "area_percent_of_strongest": null, "kinetic_energy_and_motion": "O 91%; shifts H₂O groups"}, {"frequency_cm-1": 444, "symmetry": "T2", "area_percent_of_strongest": null, "kinetic_energy_and_motion": "Mg 50%, O 43%; stretches Mg–O"}, {"frequency_cm-1": 466, "symmetry": "E", "area_percent_of_strongest": null, "kinetic_energy_and_motion": "O 97%; bends PO₄ groups"}, {"frequency_cm-1": 558, "symmetry": "T2", "area_percent_of_strongest": null, "kinetic_energy_and_motion": "O 74%, P 20%; bends PO₄ groups"}, {"frequency_cm-1": 820, "symmetry": "T2", "area_percent_of_strongest": null, "kinetic_energy_and_motion": "H 95%; turns H₂O groups"}, {"frequency_cm-1": 923, "symmetry": "A1", "area_percent_of_strongest": null, "kinetic_energy_and_motion": "O 100%; stretches P–O symmetrically"}, {"frequency_cm-1": 933, "symmetry": "E", "area_percent_of_strongest": null, "kinetic_energy_and_motion": "H 97%; turns H₂O groups"}, {"frequency_cm-1": 938, "symmetry": "T2", "area_percent_of_strongest": null, "kinetic_energy_and_motion": "H 90%; turns H₂O groups"}, {"frequency_cm-1": 991, "symmetry": "T2", "area_percent_of_strongest": null, "kinetic_energy_and_motion": "O 53%, P 46%; stretches P–O antisymmetrically"}, {"frequency_cm-1": 1630, "symmetry": "E", "area_percent_of_strongest": null, "kinetic_energy_and_motion": "H 94%; bends H₂O groups"}, {"frequency_cm-1": 1654, "symmetry": "T2", "area_percent_of_strongest": null, "kinetic_energy_and_motion": "H 95%; bends H₂O groups"}, {"frequency_cm-1": 1724, "symmetry": "A1", "area_percent_of_strongest": null, "kinetic_energy_and_motion": "H 95%; bends H₂O groups"}, {"frequency_cm-1": 3147, "symmetry": "E", "area_percent_of_strongest": null, "kinetic_energy_and_motion": "H 96%; stretches O–H symmetrically"}, {"frequency_cm-1": 3157, "symmetry": "T2", "area_percent_of_strongest": null, "kinetic_energy_and_motion": "H 94%; stretches O–H"}, {"frequency_cm-1": 3246, "symmetry": "T2", "area_percent_of_strongest": null, "kinetic_energy_and_motion": "H 93%; stretches O–H"}, {"frequency_cm-1": 3328, "symmetry": "A1", "area_percent_of_strongest": null, "kinetic_energy_and_motion": "H 96%; stretches O–H symmetrically"}], "optical_modes_by_where_symmetry_allows_them": {"Raman": "4A1 + 5E", "Raman and infrared": "12T2", "neither Raman nor infrared": "A2 + 7T1"}, "mean_electronic_permittivity": 2.25}, "ground_state": {"method": "r²SCAN", "program": "dft", "energy_above_hull_meV_per_atom": 0, "magnetic_order": "none"}, "notes_on_the_results": {"notes": ["Its lines under 50 cm⁻¹ aren't counted among the strongest, in the shares or in the efficiencies. They lie close to the laser's own line, and their areas go nearly as the inverse square of an unsure frequency. As calculated, and in percent of the strongest line above 50 cm⁻¹, the area is 9 at 31 cm⁻¹.", "By the unsettled areas, the line of largest area above 50 cm⁻¹, at 3328 cm⁻¹ and of symmetry A1, has an efficiency of 77.3 × 10⁻⁹ per cm and steradian, and 38% of the area of all the transverse lines above 50 cm⁻¹. Together, they have 204 × 10⁻⁹ per cm and steradian.", "The line at 3157 cm⁻¹ is 95% as strong as the strongest, so a small error could make them change places.", "No strongest line or area counts as a value, since the structure is unstable as calculated.", "In the vibration at 3328 cm⁻¹, with the largest move of an atom taken as 0.1 Å, the first-order changes of length include +0.10 Å for O–H (0.99 Å long).", "For the three strongest lines above 50 cm⁻¹ by the unsettled areas, the sites with at least 15% of the kinetic energy are: H (96%) in the A1 line at 3328 cm⁻¹; H (94%) in the T2 line at 3157 cm⁻¹; O1 (100%) in the A1 line at 923 cm⁻¹. An element's sites are numbered in the structure's order.", "An imaginary frequency means that in r²SCAN the crystal would distort along that vibration. Moving the atoms along the vibration at 45i cm⁻¹ would lower the space group to I-4, R3 or Cm, or further, depending on how its components are combined.", "The polar mode at 31 cm⁻¹ is so soft that a small error in the forces would move it far.", "An imaginary mode, T1 at 45i cm⁻¹, isn't Raman-active, and so isn't among the lines.", "Its harmonic spectrum, by frozen waves, has a mode of 67i cm⁻¹ at L, so the crystal may distort at 0 K, and all of this is for the undistorted structure."]}, "run_times": {"this_property": ["r²SCAN DFPT Γ-point phonons, permittivity and Born charges with their ground state (25 atoms, 4×4×4 k-mesh, further k-points of its own for the field's response): 42 s on 16 vCPUs (AMD EPYC).", "r²SCAN DFPT Raman tensors and χ⁽²⁾ with their ground state (25 atoms, 3×3×3 k-mesh, further k-points of its own for the field's response): 19 s on 16 vCPUs (AMD EPYC).", "Together these used 16 vCPU-minutes."]}}